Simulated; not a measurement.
{"material": "amorphous Si₈₉P₁₁ oxide", "family": "silicate glasses and oxynitrides", "design": {"base": "Si", "second": "P", "second_percent": 11, "third": null, "third_percent": 0, "fourth": null, "fourth_percent": 0, "nitrogen": 0}, "nominal_atomic_percent": {"O": 67.27, "P": 3.6, "Si": 29.13}, "method": "One cell of this glass, which learned potentials quenched from the melt and DFT then relaxed. One cell's values scatter about the glass's. Springs kept the hot anions from pairing. So fast a quench leaves more disorder than a real glass has, and the composition may really crystallise or unmix. VASP then calculated the cells in r²SCAN+rVV10 at one k-point, without spin. A cell counts as relaxed if no force is over 0.15 eV/Å. A learned potential proposes how the ions follow a strain or a field, and directions in which it slides are pinned. That can leave one cell's modulus a fifth too high. The moduli are Voigt's averages, an upper bound. Neighbours are counted within 1.32 times the cation's usual distance to its three nearest anions, and their means are over the cations. The mean bond length averages each kind of bond's median. The formation energy is from the elements' crystals and molecules, whose runs had their own cutoff and k-meshes, with no correction. The electrons' responses are plain r²SCAN's. The spectrum is of independent electrons on a finer mesh, with the empty bands raised by HSE06's shift. Tauc's line is fitted where α is 30,000 to 200,000 per cm, and no gap is given where it ends well below the cells' lowest transitions. The index is at 633 nm, from ε∞ in a finite field, with that spectrum's dispersion.", "check_against_measurements": {"summary": "Against measurements on dense films and bulk glasses of oxides and oxynitrides, this method's mean error, and its root-mean-square error in a change, were: density 1% low and 5% (45 cases); Young's modulus 18% low and 21% (29 cases); index 1% high and 3% (34 cases); dielectric constant κ 3% low and 37% (76 cases); Tauc gap 13% low and 23% (31 cases, and 1 with no value). Over amorphous materials of all sorts, they were 1% high and 2% for 50 bond lengths, and 1% high and 13% for 53 coordination numbers. No formation energy or thermal conductivity was compared.", "properties": {"density": {"bar": "met", "least_change_taken_as_resolved": "12%"}, "Young's modulus": {"bar": "missed, with an error in a change of 21% (23% among films), against a bar of 11% and 64% for predicting no change", "least_change_taken_as_resolved": "26%"}, "refractive index": {"bar": "missed, with an error in a change of 4.1% among films, against a bar of 3.5% and 19% for predicting no change", "least_change_taken_as_resolved": "7%"}, "dielectric constant κ": {"bar": "missed, with an error in a change of 37% (45% among films), against a bar of 15% and 90% for predicting no change", "least_change_taken_as_resolved": "57%"}, "Tauc gap": {"bar": "missed, with an error in a change of 23%, against a bar of 9% and 39% for predicting no change", "least_change_taken_as_resolved": "26%"}, "mean bond length": {"bar": "missed, with an error in a change of 2.7% among films, against a bar of 2% and 22% for predicting no change", "least_change_taken_as_resolved": "4%"}, "mean coordination number": {"bar": "missed, with an error in a change of 13% (15% among films), against a bar of 10% and 69% for predicting no change", "least_change_taken_as_resolved": "17%"}}}, "atoms_in_the_cell": {"O": 68, "P": 4, "Si": 29}, "density_g_per_cm3": 2.191, "youngs_modulus_gpa": 53.206, "mean_coordination": 4.0, "mean_bond_length_angstrom": 1.61, "formation_energy_ev_per_atom": -2.885, "bulk_modulus_gpa": 20.146, "shear_modulus_gpa": 25.101, "failures": [], "structure_from_the_learned_potential": {"cubic_cell_side_angstrom": 11.584, "positions_angstrom": {"O": [[11.509, 8.312, 1.329], [11.578, 5.455, 4.122], [5.48, 3.943, 1.735], [1.238, 2.083, 7.634], [5.464, 10.648, 9.001], [3.556, 2.465, 0.715], [9.504, 4.796, 8.716], [9.042, 9.015, 4.506], [4.999, 8.546, 1.517], [6.549, 1.476, 6.927], [9.402, 9.943, 1.087], [0.713, 6.772, 10.968], [4.133, 7.303, 5.648], [2.855, 10.642, 8.96], [2.015, 4.002, 3.225], [9.255, 4.932, 5.234], [9.621, 2.674, 7.226], [1.009, 8.933, 9.619], [7.34, 3.396, 8.413], [1.62, 0.072, 5.919], [5.823, 1.329, 1.504], [7.502, 5.632, 1.435], [8.991, 11.331, 8.935], [9.969, 0.352, 11.346], [4.946, 9.152, 3.937], [0.358, 4.184, 9.092], [2.708, 9.501, 4.966], [4.777, 5.816, 8.739], [5.883, 8.169, 8.464], [10.006, 5.194, 1.571], [11.359, 5.066, 6.729], [10.516, 7.279, 5.718], [4.581, 7.49, 10.736], [7.776, 2.968, 1.017], [7.015, 3.813, 5.977], [5.101, 3.518, 7.444], [2.411, 2.521, 5.35], [7.459, 0.88, 10.935], [11.191, 6.802, 8.655], [2.41, 6.484, 3.968], [9.849, 9.462, 7.07], [2.763, 4.195, 8.182], [4.184, 0.906, 10.312], [9.302, 0.236, 6.334], [9.318, 2.284, 9.754], [10.283, 8.495, 10.567], [8.386, 0.488, 1.731], [3.251, 8.023, 8.561], [2.077, 2.488, 10.089], [2.537, 8.103, 0.793], [1.436, 9.33, 7.16], [4.08, 2.366, 3.306], [10.898, 0.154, 2.137], [4.039, 10.021, 11.208], [7.067, 7.246, 5.263], [11.35, 1.812, 5.484], [8.969, 7.448, 0.891], [7.364, 10.118, 7.277], [1.205, 6.009, 1.774], [8.889, 2.342, 4.768], [7.003, 8.316, 2.842], [11.58, 9.649, 5.063], [7.451, 4.038, 3.454], [4.96, 6.731, 3.233], [4.495, 3.507, 10.038], [8.913, 6.73, 3.255], [4.057, 4.632, 4.747], [4.855, 9.701, 6.571]], "P": [[8.955, 6.178, 1.799], [5.496, 8.154, 2.908], [9.775, 11.468, 1.265], [6.508, 2.918, 7.153]], "Si": [[10.246, 8.869, 5.595], [4.15, 8.912, 5.376], [7.99, 7.799, 4.164], [8.856, 10.705, 7.423], [1.12, 7.301, 0.851], [10.654, 5.707, 5.411], [1.341, 5.473, 3.27], [4.306, 4.296, 8.63], [1.401, 10.073, 5.734], [9.802, 1.711, 5.938], [3.144, 3.357, 4.188], [3.918, 6.222, 4.465], [4.721, 2.504, 1.828], [4.637, 7.369, 9.107], [7.078, 4.132, 1.905], [11.012, 5.238, 8.298], [5.931, 9.659, 7.8], [3.564, 2.338, 10.695], [2.171, 9.235, 8.564], [10.089, 8.574, 0.585], [4.152, 10.96, 9.876], [8.908, 0.781, 10.169], [1.258, 1.632, 6.075], [11.555, 7.74, 9.897], [7.326, 1.414, 0.887], [3.981, 8.529, 0.228], [8.968, 3.289, 8.551], [8.195, 3.8, 4.842], [1.584, 3.218, 8.726]]}}, "structure_relaxed_by_dft": {"cubic_cell_side_angstrom": 11.538, "positions_angstrom": {"O": [[11.495, 8.252, 1.348], [11.519, 5.395, 4.092], [5.425, 3.929, 1.714], [1.179, 2.097, 7.644], [5.467, 10.615, 8.959], [3.514, 2.417, 0.754], [9.409, 4.787, 8.665], [9.001, 8.983, 4.487], [4.998, 8.55, 1.505], [6.509, 1.424, 6.881], [9.42, 9.923, 1.18], [0.707, 6.763, 10.891], [4.092, 7.324, 5.611], [2.856, 10.605, 8.859], [2.018, 3.952, 3.235], [9.187, 4.913, 5.225], [9.554, 2.65, 7.195], [0.981, 8.934, 9.525], [7.274, 3.326, 8.391], [1.579, 0.072, 5.965], [5.807, 1.31, 1.528], [7.458, 5.632, 1.428], [8.974, 11.289, 8.887], [9.937, 0.319, 11.31], [4.984, 9.148, 3.912], [0.315, 4.207, 9.099], [2.72, 9.545, 4.86], [4.799, 5.766, 8.681], [5.879, 8.133, 8.386], [9.953, 5.158, 1.543], [11.298, 5.04, 6.711], [10.482, 7.242, 5.668], [4.654, 7.432, 10.699], [7.732, 2.973, 0.994], [6.951, 3.768, 5.966], [5.04, 3.431, 7.432], [2.419, 2.515, 5.386], [7.43, 0.857, 10.898], [11.078, 6.807, 8.614], [2.385, 6.452, 3.932], [9.846, 9.416, 7.045], [2.725, 4.194, 8.183], [4.149, 0.903, 10.271], [9.292, 0.222, 6.278], [9.289, 2.278, 9.733], [10.247, 8.515, 10.554], [8.375, 0.51, 1.74], [3.254, 7.968, 8.58], [2.031, 2.49, 10.091], [2.566, 8.013, 0.772], [1.507, 9.202, 7.057], [4.098, 2.345, 3.348], [10.893, 0.244, 2.141], [4.0, 9.953, 11.117], [7.002, 7.221, 5.213], [11.311, 1.841, 5.45], [8.948, 7.431, 0.907], [7.355, 10.075, 7.217], [1.206, 5.927, 1.733], [8.836, 2.332, 4.729], [7.003, 8.272, 2.799], [0.005, 9.614, 5.01], [7.383, 4.031, 3.438], [4.929, 6.731, 3.204], [4.457, 3.494, 10.035], [8.895, 6.685, 3.247], [4.05, 4.634, 4.752], [4.823, 9.709, 6.536]], "P": [[8.917, 6.149, 1.786], [5.496, 8.14, 2.882], [9.768, 11.455, 1.293], [6.449, 2.86, 7.129]], "Si": [[10.219, 8.831, 5.558], [4.139, 8.93, 5.322], [7.959, 7.76, 4.136], [8.843, 10.66, 7.379], [1.138, 7.237, 0.834], [10.602, 5.666, 5.38], [1.331, 5.415, 3.24], [4.277, 4.258, 8.612], [1.412, 10.036, 5.682], [9.763, 1.71, 5.894], [3.151, 3.339, 4.215], [3.895, 6.22, 4.445], [4.692, 2.476, 1.85], [4.664, 7.316, 9.067], [7.021, 4.13, 1.884], [10.923, 5.237, 8.274], [5.919, 9.633, 7.748], [3.521, 2.321, 10.684], [2.181, 9.183, 8.498], [10.073, 8.56, 0.623], [4.134, 10.918, 9.808], [8.882, 0.768, 10.136], [1.246, 1.642, 6.09], [11.489, 7.746, 9.842], [7.299, 1.41, 0.891], [3.999, 8.473, 0.208], [8.905, 3.265, 8.523], [8.126, 3.783, 4.824], [1.535, 3.229, 8.737]]}}, "run_times": ["melt and quench on the learned potential PET-MAD-S 1.6 (with VASP's single points, to correct its pressure), 6 runs (97 to 101 atoms): 4,545 to 5,515 s each on 4 vCPUs (AMD EPYC).", "r²SCAN+rVV10 relaxation in VASP, 6 runs (97 to 101 atoms): 216 to 509 s each on 16 vCPUs (AMD EPYC, Intel Xeon).", "r²SCAN response to a field in VASP, 4 runs (97 to 101 atoms): 629 to 1,829 s each on 16 vCPUs (AMD EPYC, Intel Xeon).", "r²SCAN response to a field in VASP (again, by damped steps, as the Born charges had missed their sum rule), 3 runs (97 to 101 atoms): 1,361 to 2,145 s each on 16 vCPUs (AMD EPYC).", "r²SCAN+rVV10 force constants in VASP, 4 runs (97 to 101 atoms): 433 to 682 s each on 16 vCPUs (AMD EPYC).", "r²SCAN+rVV10 elastic constants in VASP, 6 runs (97 to 101 atoms): 547 to 1,135 s each on 16 vCPUs (AMD EPYC, Intel Xeon).", "HSE06 levels in VASP, 4 runs (97 to 101 atoms): 145 to 204 s each on 16 vCPUs (AMD EPYC).", "r²SCAN optical spectrum in VASP, 4 runs (97 to 101 atoms): 343 to 738 s each on 16 vCPUs (AMD EPYC, Intel Xeon)."]}